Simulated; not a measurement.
{"formula": "Zn2SnGeAs4", "space_group": "I-4", "property": "large polarons", "method": {"name": "r²SCAN, by Fröhlich's model and Feynman's solution of it, from the band masses, the Born charges and the vibrations at Γ", "program": "dft", "known_error": "In our tests on six simple semiconductors and halides, the electrons' coupling lay within 20% of the value that follows from measurements in five (listed by Devreese, arXiv:cond-mat/0004497) and was half of it in CuCl (whose measured phonon we took from memory), and holes, edges of d or f bands and compounds of Pb, Bi or Po weren't tested."}, "notes": ["Spin–orbit coupling is left out. Where an edge is made of the levels of Sn or As, other than s levels, it can change that carrier's mass severalfold, and the other values change with the mass.", "Masses are in electron masses, at the polar phonons' energy from each band edge, and α is the Fröhlich coupling. The model leaves out short-range forces, which can trap a carrier whatever its α."], "caution": "Some of these results are doubtful; see the notes after them.", "values": {"electron_frohlich_coupling": 0.035, "electron_polaron_binding_meV": 1.1, "electron_polaron_mass_m_e": 0.037, "hole_frohlich_coupling": 0.117, "hole_polaron_binding_meV": 3.5, "hole_polaron_mass_m_e": 0.37, "mean_longitudinal_polar_phonon_meV": 30}, "structure": {"cell": {"a": 5.768, "c": 11.494}, "sites": [["Zn", "2a", 0, 0, 0], ["Zn", "2c", 0, 0.5, 0.25], ["Sn", "2b", 0, 0, 0.5], ["Ge", "2d", 0, 0.5, 0.75], ["As", "8g", 0.236, 0.2392, 0.8698]], "relaxed_in": "r²SCAN", "starting_structure": "a calculated one from the Open Quantum Materials Database"}, "ground_state": {"method": "r²SCAN", "program": "dft", "energy_above_hull_meV_per_atom": 6, "magnetic_order": "none"}, "notes_on_the_results": {"notes": ["ε∞ is 13.77 and ε₀ is 15.7, and 1/ε∞ − 1/ε₀, as a mean over directions, is 0.00895. The longitudinal polar modes that screen most lie between 25 and 33 meV.", "Electrons, at Γ: the conductivity mass is 0.036, and α uses ⟨√m⟩² = 0.034. Summed over the polar modes, α is 0.04, and with a mean phonon of 30 meV the length √(ħ/2mω) is 60.7 Å. The polaron is bound by 1.1 meV, and its mass is 0.037.", "Holes, at Γ: the conductivity mass is 0.37, and α uses ⟨√m⟩² = 0.37, over 3 bands. Summed over the polar modes, α is 0.12, and with a mean phonon of 30 meV the length √(ħ/2mω) is 18.4 Å. The polaron is bound by 3.5 meV, and its mass is 0.37. By direction and band, the masses run from about 0.030 to 2.4 or more, so one mass stands for them only roughly.", "Each band within 0.12 eV of an edge is calculated out to 0.4 Å⁻¹ from it, and interpolated smoothly between the calculated directions. The conductivity mass is from the carriers' mean squared speed in those bands, by Boltzmann's weights. Their kT is set to two fifths of the phonons' energy, so that a parabolic band's current would be carried at that energy.", "For the coupling and the range of masses, a band is taken as a parabola in each direction, which understates α and the polaron's mass where it flattens further out. Where it doesn't reach the phonons' energy, the parabola is fitted where it comes nearest to that, and is rough. In the coupling, a split-off band counts by its Boltzmann factor at 300 K, or is left out if it's over 0.04 eV away and flat in some direction. A polaron's mass is the conductivity mass times the factor that Feynman's whole solution gives for the ellipsoid that best fits its band.", "With so narrow a calculated gap, ε∞ and a light band's mass can be far off, and the polarons' values with them.", "The remaining notes are on the crystal's structure and ground state.", "In r²SCAN, a gap as narrow as this crystal's is often half the real one, or less."]}, "run_times": {"this_property": ["r²SCAN DFPT Γ-point phonons, permittivity and Born charges with their ground state (8 atoms, 200 k-points, further k-points of its own for the field's response): 2.3 min on 16 vCPUs (AMD EPYC).", "r²SCAN single point with band energies, 2 runs (8 atoms, 128 k-points): 17 s (bands at 49 k-points) and 46 s (bands at 169 k-points) on 4 vCPUs.", "Together these used 42 vCPU-minutes."]}}